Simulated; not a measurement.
{"formula": "C4H12N6NiS2", "space_group": "P2_1/c", "property": "effective masses", "method": {"name": "r²SCAN+rVV10 without spin–orbit coupling or phonons, as the bare bands' conductivity masses, averaged over each edge's carriers at 300 K", "program": "The DFT code and BoltzTraP2 26.3.1"}, "notes": ["A carrier's mass is the harmonic mean over directions.", "The distance to the next band is the least at one k-point, among the states within 0.1 eV of the edge.", "Values are capped at 50 mₑ. A heavier mass is only rough, and the interpolation's noise can make it far too light.", "Coordinates of k are in the reciprocal axes of the conventional cell."], "caution": "Some of these results are doubtful; see the notes after them.", "structure": {"cell": {"a": 9.842, "b": 4.55, "c": 11.903, "beta": 120.98}, "sites": [["Ni", "2a", 0, 0, 0], ["C", "4e", 0.2334, 0.1106, 0.705], ["C", "4e", 0.3761, 0.7382, 0.3843], ["N", "4e", 0.023, 0.7432, 0.3809], ["N", "4e", 0.1104, 0.0925, 0.7179], ["N", "4e", 0.3678, 0.532, 0.2889], ["H", "4e", 0.0645, 0.6223, 0.3304], ["H", "4e", 0.1084, 0.603, 0.9365], ["H", "4e", 0.2861, 0.5906, 0.8371], ["H", "4e", 0.36, 0.6294, 0.4586], ["H", "4e", 0.4649, 0.5039, 0.2819], ["H", "4e", 0.4932, 0.6622, 0.9323], ["S", "4e", 0.2335, 0.1829, 0.0803]], "relaxed_in": "r²SCAN+rVV10", "starting_structure": "a measured one from the Crystallography Open Database"}, "values": {"electron_mass_mₑ": 3.4, "electron_masses_by_direction_mₑ": {"at 6° from the normal to the bc plane": 2.1, "at 6° from c": 3.5, "along b": 9.8}, "electron_density_of_states_mass_mₑ": 3.2, "effective_density_of_conduction_states_at_300_K_per_cm3": 1.4e+20, "conduction_bottom_at": "zone-boundary point k = (0.5, 0, 0)", "distance_to_the_next_conduction_band_eV": 0.08, "hole_mass_mₑ": 14, "hole_masses_by_direction_mₑ": {"along b": 5.1, "along a": "over 50", "normal to the ab plane": "over 50"}, "hole_density_of_states_mass_mₑ": 15, "effective_density_of_valence_states_at_300_K_per_cm3": 1.4e+21, "valence_top_at": "zone-boundary point k = (0, 0.5, 0.5)", "distance_to_the_next_valence_band_eV": 0.0}, "ground_state": {"method": "r²SCAN+rVV10", "program": "dft", "energy_above_hull_meV_per_atom": 178, "magnetic_order": "none"}, "notes_on_the_results": {"notes": ["Holes, whose edge lies at the zone-boundary point k = (0, 0.5, 0.5): 5.06 mₑ along b, 120 along a and 520 normal to the ab plane, with a harmonic mean of 14.4. Their density-of-states mass, with all bands and valleys, is 14.8 mₑ. Two bands meet at the edge, to within 5 meV.", "HSE06 puts the valence top at zone-boundary point k = (0, 0.5, 0), so the holes' masses may differ from these.", "The gap of these bands, 1.79 eV, is well under HSE06's with spin–orbit coupling, 3.60, so their edges may be other states than the real ones, or have other shapes.", "The remaining notes are on the crystal's structure and ground state.", "In our tests on crystals of molecules, so narrow a gap in r²SCAN+rVV10 was typically 40 to 50% narrower than HSE06's."], "on_the_method": {"known_error": "We have no test on crystals of molecules or on bands as narrow as its electrons' and holes', whose masses depend strongly on the functional, and whose real carriers often hop as small polarons."}}, "run_times": {"this_property": ["r²SCAN+rVV10 single point with band energies, 6 runs (50 atoms, 30 k-points): from 7 s (bands at 1 k-point) to 38 s (bands at 320 k-points) on 16 vCPUs (AMD EPYC), summing to 2.4 min.", "BoltzTraP2, band interpolation and Boltzmann transport (50 atoms, 6 bands, 362 irreducible k-points): 4 s on 4 vCPUs (Intel Xeon).", "Together these used 39 vCPU-minutes."]}}